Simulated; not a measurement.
{"formula": "Na3Tl3MnBr8", "space_group": "R-3m", "property": "effective masses", "method": {"name": "r²SCAN+U+rVV10 without spin–orbit coupling or phonons, as the bare bands' conductivity masses, averaged over each edge's carriers at 300 K", "program": "The DFT code and BoltzTraP2 26.3.1", "known_error": "We have no test on magnets, whose masses depend strongly on the functional and the U."}, "notes": ["A carrier's mass is the harmonic mean over directions.", "The distance to the next band is the least at one k-point, among the states within 0.1 eV of the edge.", "Spin–orbit coupling on its heavy atoms can change the masses markedly.", "The moments are held in their order, which a real crystal may have lost at 300 K. Another order, even of nearly the same energy, can halve or double a heavy mass.", "These masses can depend strongly on the U, and with the same U two codes differed by a quarter in one of our tests. Real carriers in such a crystal may hop as small polarons, which are left out.", "The remaining notes are on the crystal's structure and ground state.", "In our tests on five chlorides and bromides, the gap in r²SCAN with a U was up to 1.5 eV too narrow.", "With spin–orbit coupling a gap in r²SCAN+U+rVV10 is usually too narrow, so it needn't be nearer the real one than the gap without.", "r²SCAN+U+rVV10 can choose the wrong magnetic order, or give one to a crystal that really has none."], "caution": "The crystal's structure or ground state is in some doubt; see the notes after the results.", "structure": {"cell": {"a": 8.428, "c": 23.034}, "sites": [["Na", "9d", 0.5, 0, 0.5], ["Tl", "9e", 0.5, 0, 0], ["Mn", "3b", 0, 0, 0.5], ["Br", "6c", 0, 0, 0.2378], ["Br", "18h", 0.1547, 0.8453, 0.5668]], "relaxed_in": "r²SCAN+U+rVV10 (U = 1.7 eV on Mn)", "starting_structure": "a calculated one from the Alexandria database"}, "values": {"electron_mass_mₑ": 0.6, "electron_masses_by_direction_mₑ": {"in the ab plane": 0.64, "along c": 0.53}, "electron_density_of_states_mass_mₑ": 0.59, "effective_density_of_conduction_states_at_300_K_per_cm3": 1.1e+19, "distance_to_the_next_conduction_band_of_its_spin_eV": 0.39, "hole_mass_mₑ": 0.81, "hole_masses_by_direction_mₑ": {"in the ab plane": 2.0, "along c": 0.37}, "hole_density_of_states_mass_mₑ": 1.1, "effective_density_of_valence_states_at_300_K_per_cm3": 3e+19, "distance_to_the_next_valence_band_of_its_spin_eV": 0.27}, "ground_state": {"method": "r²SCAN+U+rVV10", "program": "dft", "energy_above_hull_meV_per_atom": 39, "magnetic_order": "antiferromagnetic", "kind_of_order_is_decided_in_this_method": false}, "notes_on_the_results": {"notes": ["The magnetic cell is twice as large as the crystal's primitive cell. That folds the bands, so the next band can be the same one, brought from another wavevector.", "The remaining notes are on the crystal's structure and ground state.", "The magnetic order is undecided, since the lowest states are too close to rank with confidence. The spins lie 8.4 Å or more apart and hardly couple, so they would be paramagnetic at all but the lowest temperatures.", "The ground state's band edges weren't searched for again with spin–orbit coupling, so its gap with that may be too wide."]}, "run_times": {"this_property": ["r²SCAN+U+rVV10 single point with band energies, 6 runs (30 atoms, 54 k-points, spin-polarised): from 61 s (bands at 22 k-points) to 5.9 min (bands at 320 k-points) on 16 vCPUs (Intel Xeon), summing to 22 min.", "BoltzTraP2, band interpolation and Boltzmann transport (30 atoms, 18 bands, 613 irreducible k-points): 10 s on 4 vCPUs (AMD EPYC).", "Together these used 5.8 vCPU-hours."]}}